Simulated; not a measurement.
{"formula": "Ca2Ni3AgAs4", "space_group": "P-4m2", "property": "optical response and colour of a metal", "method": {"name": "r²SCAN", "program": "dft", "known_error": "In our tests on 21 metals, its reflectance near 633 nm missed the measured one by 4 percentage points in the median, but by 19 to 28 in copper, TiN and AuAl₂, and in an earlier test by 38 in VN."}, "notes": ["The spectrum is that of independent particles, without local fields or spin–orbit coupling. The free electrons' damping isn't calculated, but taken as 0.1 eV. The transitions between bands are smeared by 0.1 eV, and their lifetimes, which would smooth peaks and dips, are left out.", "A reflectance is a flat surface's at normal incidence, and the colour is that of its mirror reflection in daylight. They and ε are means over polarisations. The film is free-standing and has that mean ε, and the sunlight is AM1.5G. The sphere is far smaller than the wavelength, and a value for a range is a mean over photon energy. The dip is the lowest clear local minimum from 390 to 750 nm, and its place is only rough.", "The lowest plasmon is taken as the first energy at which ε₁ rises through zero with an ε₂ under 2, or under 5 if that zero is sharp. The strongest peak of energy loss can lie far higher. Over 8 eV ε₁ often grazes zero, so the plasmon can be many eV wide, and another zero could have counted. Its energy hasn't been tested against measurement."], "values": {"unscreened_plasma_energy_of_free_electrons_eV": 3.82, "least_unscreened_plasma_energy_over_polarisations_eV": 2.93, "polarisation_of_plasmon_and_onset": "across c", "lowest_plasmon_eV": 16.1, "interband_onset_eV": null, "reflectance_percent": {"450 nm": 32, "550 nm": 40, "633 nm": 57, "650 nm": 59}, "permittivity_at_633_nm": {"ε1": -5.3, "ε2": 8.1}, "dip_in_reflectance": {"wavelength_nm": 490, "reflectance_percent": 25}, "interband_ε2": {"0.5 eV": 57, "0.75 eV": 57, "1 eV": 39, "1.25 eV": 26, "1.5 eV": 15, "2 eV": 7.6, "3 eV": 9.4, "5 eV": 7.6}, "plasmonic_quality_−ε1/ε2_at_633_nm": 0.65, "colour_CIELAB": {"L*": 70, "a*": 16, "b*": 13, "C*": 20}, "sunlight_absorbed_by_an_opaque_piece_percent": 43, "daylight_through_a_10_nm_film_percent": 54, "width_of_hyperbolic_range_eV": 0.0, "absorption_of_a_small_sphere_in_water_um2_per_um3": {"400 to 700 nm": 24, "700 to 1350 nm": 6.2}, "mean_interband_ε2_from_800_to_2500_nm": 38}, "structure": {"cell": {"a": 4.198, "c": 9.812}, "sites": [["Ca", "2g", 0, 0.5, 0.2579], ["Ni", "1a", 0, 0, 0], ["Ni", "2g", 0, 0.5, 0.6133], ["Ag", "1b", 0.5, 0.5, 0], ["As", "1c", 0.5, 0.5, 0.5], ["As", "1d", 0, 0, 0.5], ["As", "2g", 0, 0.5, 0.8499]], "relaxed_in": "r²SCAN", "starting_structure": "a calculated one from the Alexandria database"}, "ground_state": {"method": "r²SCAN", "program": "dft", "energy_above_hull_meV_per_atom": 55, "magnetic_order": "none"}, "notes_on_the_results": {"notes": ["The free electrons' plasma energy is 3.82 eV (4.2 across c and 2.9 along c). The plasmon is given for light polarised across c, where the crystal conducts best. That polarisation's ε₁ first rises through zero at 2.35 eV, but with an ε₂ of 4.9 that is too damped to count as a plasmon. With such a loss a zero counts only if its width is under a fifth of its energy, and this one's width is 0.52 eV. The lowest zero that is sharp, or has little loss, is the plasmon at 16.10 eV.", "Up to 8 eV, the mean ε₂ of the transitions between bands has a local peak of 10 at 4.4 eV. For light polarised across c, the ε₂ of the transitions between bands is already over 1 at 0.3 eV, the lowest energy that is looked at, so no onset is given. A clear window, in which it stays under 1 just above the plasmon, is looked for only where the plasmon lies under 5 eV.", "Between 0.5 and 5 eV, a small sphere of it in water absorbs with its most prominent peak at 2.24 eV, where its cross-section for each volume is 38 μm² per μm³ and ε is −2.0 + 5.7i for the polarisation that absorbs most. By 5 eV that cross-section has risen further, to 58. The sphere's plasmon needs ε₁ near −3.5 and a small ε₂.", "From 5.51 eV to 6.59 eV, ε₁ is negative for one polarisation and positive for another, and that is the widest of several such stretches. But to count as hyperbolic it has to be larger in size than ε₂ in both, and no such range is 0.05 eV wide. Within that stretch it comes nearest at 5.86 eV, where ε is −1.4 + 8.0i across c and 1.2 + 6.8i along c."]}, "run_times": {"this_property": ["r²SCAN single point with independent-particle optics (10 atoms, 384 k-points, 192-point k-mesh for the optics, 155 bands, k·p interpolation between the k-points): 1.7 min on 4 vCPUs (AMD EPYC)."]}}